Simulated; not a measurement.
{"formula": "MgRuGe2", "space_group": "Cmcm", "property": "relaxed structure and formation energy", "method": {"name": "r²SCAN", "program": "dft", "known_error": "On alloys and other crystals with few anions or none in our tests, it missed measured formation enthalpies by 0.05 eV per atom and volumes by 1.5% on average. Its competing phases and elements may have used any of our builds. Put on one zero, their energies agreed within 0.13 meV per atom in nine of ten, but about one magnetic run in fifty ended in another state."}, "notes": ["A learned potential took the relaxation's first steps, and DFT finished it. No distortion of lower symmetry was looked for, except any that an order of spins or orbitals brings, so the crystal may be unstable against one.", "The hull is built from a list of measured and predicted phases of these elements, in the same method. Most of those were relaxed by a learned potential and then loosely by DFT, which in a few left the potential's cell as it was.", "In our tests the cohesive energies of 22 transition metals missed by 0.4 eV per atom on average, and a compound carries its elements' errors in proportion.", "The states at the Fermi level are averaged over about 0.1 eV.", "The formation energy is relative to hcp Mg, hcp Ru and diamond Ge.", "Our list of phases has no other structure of this formula, so none was compared."], "values": {"formation_energy_eV_per_atom": -0.273, "energy_above_hull_meV_per_atom": 62, "cohesive_energy_eV_per_atom": 4.21, "band_gap_eV": 0.0, "states_at_fermi_level_per_eV_per_atom": 0.24, "unenhanced_sommerfeld_coefficient_mJ_per_K2_per_mol_of_atoms": 0.56, "density_g_per_cm3": 7.07, "volume_Å3_per_atom": 15.9, "magnetic_order": "none", "dimensions_of_bonding": 3, "is_polar": false, "nearest_neighbours_Å": {"Ru–Ge": 2.54, "Mg–Ru": 2.69}, "neighbours": {"Mg": "3 Ru (1 at 2.69 and 2 at 2.76 Å), 8 Ge (4 at 2.89 and 4 at 3.00 Å) and 2 Mg at 3.26 Å [2 more Ge at 3.56 Å]", "Ru": "6 Ge (4 at 2.54 and 2 at 2.62 Å) and 3 Mg (1 at 2.69 and 2 at 2.76 Å)", "Ge": "3 Ru (2 at 2.54 and 1 at 2.62 Å), 3 Ge (1 at 2.71 and 2 at 2.83 Å) and 4 Mg (2 at 2.89 and 2 at 3.00 Å) [1 more Mg at 3.56 Å]"}, "shortest_distances_of_other_pairs_Å": {"Ru–Ru": 3.26}, "lowest_mixture_of_other_formulas": [{"formula": "Ru2Ge3", "space_group": "Pbcn", "share_of_atoms": 0.625, "formation_energy_eV_per_atom": -0.326, "structure_is_from": "the Materials Project"}, {"formula": "Mg2Ge", "space_group": "Fm-3m", "share_of_atoms": 0.375, "formation_energy_eV_per_atom": -0.351, "structure_is_from": "the Materials Project"}], "energy_above_that_mixture_meV_per_atom": 62}, "structure": {"cell": {"a": 3.263, "b": 9.833, "c": 7.929}, "sites": [["Mg", "4c", 0, 0.0493, 0.25], ["Ru", "4c", 0, 0.7753, 0.25], ["Ge", "8f", 0, 0.3647, 0.0307]], "relaxed_in": "r²SCAN", "before_relaxation": {"source": "a calculated one from the Alexandria database", "space_group": "Cmcm", "cell": {"a": 3.252, "b": 9.926, "c": 8.072}, "sites": [["Mg", "4c", 0, 0.0486, 0.25], ["Ru", "4c", 0, 0.7744, 0.25], ["Ge", "8f", 0, 0.3651, 0.0308]]}}, "notes_on_the_results": {"notes": ["No moments survive from a start with parallel spins.", "Its electrons could fill whole bands, but these overlap the next by at least 1.15 eV."]}, "run_times": {"relaxation_and_ground_state": ["The learned potential PET-MAD, first guess at the structure, which DFT may not use (8 atoms): 12 s on 4 vCPUs (AMD EPYC).", "r²SCAN single point, 4 runs (8 atoms): from 8 s (288 k-points, light settings) to 22 s (750 k-points) on 4 vCPUs, summing to 56 s.", "r²SCAN relaxation, 2 runs (8 atoms): 10 s (288 k-points, 7 steps) and 14 s (750 k-points, 6 steps) on 16 vCPUs (AMD EPYC).", "r²SCAN single point with band energies (8 atoms, 400 k-points, bands at 292 k-points): 9 s on 16 vCPUs (AMD EPYC).", "Together these used 13 vCPU-minutes."]}}